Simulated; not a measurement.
{"formula": "V6NiAu", "space_group": "Pm-3", "property": "magnetic ground state among collinear orders", "method": {"name": "r²SCAN", "program": "dft", "known_error": "On metals of V to Ni other than oxides and halides in our tests, it told rightly whether a magnet has a net moment or is an antiferromagnet in 82 of 96, made strong magnets' net moments 14% too large on average, and gave moments to 13 of 22 that have no magnetic order. Its competing phases and elements may have used any of our builds. Put on one zero, their energies agreed within 0.13 meV per atom in nine of ten, but about one magnetic run in fifty ended in another state."}, "notes": ["The moments are spins alone, and a site's is that within a sphere whose radius is about 0.4 of its atom's shortest bond.", "The values with spin–orbit coupling rest on a further run, with no atom moved and the spins started along c. All the others leave it out.", "Plain r²SCAN's moments in the antiferromagnetic metals that we tested were about right where the measured ones are large, but 1 to 2 μB too high where those are about 2 μB or less. Plain r²SCAN also gives moments, small or large, to many metals that have no magnetic order."], "caution": "Some of these results are doubtful; see the notes after them.", "values": {"magnetic_order": "antiferromagnetic", "kind_of_order_is_decided_in_this_method": true, "net_moment_μB_per_formula_unit": 0.0, "site_moments_μB": {"V": [0.78, -0.78]}, "with_spin_orbit": {"sizes_of_spin_moments_μB": {"V": 0.77}}, "without_it_on_the_same_k_points": {"sizes_of_spin_moments_μB": {"V": 0.78}}, "list_of_orders": [{"order": "the ground state's order (spins opposed in all of the V–V pairs at 2.28 Å, all at 2.46 Å and half at 2.91 Å)", "energy_meV_per_magnetic_atom": -12.6}, {"order": "spins opposed in all of the V–V pairs at 2.28 Å and all at 2.46 Å (1.0 μB on only 1/3 of the V)", "energy_meV_per_magnetic_atom": -5.0}, {"order": "spins opposed in 1/3 of the V–V pairs at 2.28 Å, 2/3 at 2.46 Å and 1/3 at 2.91 Å (0.2 to 0.9 μB on V and 0.2 μB on Ni)", "energy_meV_per_magnetic_atom": -1.8}, {"order": "parallel spins (0.4 μB on V and 0.4 μB on Ni)", "energy_meV_per_magnetic_atom": 0}]}, "structure": {"cell": {"a": 4.769}, "sites": [["V", "6f", 0.242, 0, 0.5], ["Ni", "1a", 0, 0, 0], ["Au", "1b", 0.5, 0.5, 0.5]], "relaxed_in": "r²SCAN", "starting_structure": "a calculated one from the Open Quantum Materials Database"}, "ground_state": {"method": "r²SCAN", "program": "dft", "energy_above_hull_meV_per_atom": 32}, "notes_on_the_results": {"notes": ["By their coarse meshes of k-points, the list's energies can be several meV off.", "Spins are opposed in all of the V–V pairs at 2.31 Å and in all at 2.46 Å. The spins form alternating (111) layers, 1.4 Å apart.", "This is the lowest state found from 16 collinear starts. The list's distances and energies, per V, are from rougher runs with fewer k-points, on the structure relaxed from parallel spins. With the two compared states relaxed and with the full k-points, this state lies 15.0 meV per V below parallel spins. The list leaves out further states, from +3.5 up."]}}